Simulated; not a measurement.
{"property": "binding of a point defect to a dislocation", "host": "GaN", "host_structure": "wurtzite", "dislocation": "threading edge (a-type) dislocation", "burgers_vector": "1/3⟨11-20⟩, 3.18 Å long", "line": "[0001]", "glide_plane": "{1-100}", "form": "5/7 ring (rings as seen along the line)", "defect": "Co in place of Ga", "series": ["Substitutes for Ga, and its vacancy, at the threading edge (a-type) dislocation (5/7 ring) in GaN, by defect", "Co in place of Ga at the dislocations of GaN, by dislocation"], "definition": "The defect's energy in the perfect crystal less that at its best place found at the core, each over the same cell without it, so that a positive value means attraction. The defect is defined by the atoms added and removed, and may take any shape. The main value has the Fermi level 51% of the way up each method's own gap, which is about as near to the middle as the clean cores stay neutral in HSE06, and on each side the charge that HSE06 makes stable there, among those found. The cores' own bands keep their filling.", "cell": "A periodic cell of 680 atoms, 10.4 Å long along the line, has two straight dislocations of opposite sign. Each lies 17 Å from the nearest other, and the cell was strained to cancel its mean stress, except along the line. One dislocation takes the defect.", "method": "Plane-wave PAW DFT in our DFT code, at 0 K, with no vibrations or spin–orbit coupling. Every run has a cutoff of 330 eV (the middle of its fade, and below the program's default for many elements) and Gaussian smearing of 0.01 eV. r²SCAN relaxed the structures, at its own lattice. The values in HSE06 and a dielectric-dependent r²SCAN hybrid (18.4% exact exchange, which is 1/ε∞ in r²SCAN) are single points on those. Each supercell's energy follows our DFT code's search for lower electronic states, magnetic ones included. The reference is a perfect supercell of 672 atoms with the same length along the line. Forces are under 0.02 eV/Å, at the k-point (¼, ¼, ¼). Charged cells have Kumagai and Oba's correction, with r²SCAN's static permittivity (a mean of 9.9), and the two cells are aligned by the potential at the atoms farthest from the cores. A charge counts only where our own test finds its carriers bound to the defect, and not spread through the cell or along a core. A carrier that only a hybrid's own relaxation would trap is missed.", "search": "At the core the learned potential PET-OMat made 62 relaxations, from unlike sites and from random leaps. At each charge of the main search another learned potential relaxed 41 starts. DFT relaxed 17 structures: the lowest of those and some sites picked for their strain or bonding, and at other charges its own lowest and some with a bond opened. The perfect crystal was searched likewise, with 5 in DFT.", "known_errors": "This kind of calculation missed its small check against measurements. In Si, r²SCAN binds neutral O 44% and neutral B 90% more strongly than measured, and neutral Au 53% more weakly, though measurements average over sites. A weaker check of sites, mostly against images of nitride alloys, passed with 9 of 10: in eight cases in GaN, AlN and diamond (four from one experiment) r²SCAN puts the solute on the observed side of the core, as its size alone would, and in GaN it picks the dislocation that gathers more Al, but not the one that gathers more Mg. Binding energies in other hosts, and the charge levels, are unchecked. In 15 repeats, a cell with 1.8 times the atoms changed r²SCAN's binding by 0.025 eV (3%) on average, and by up to 0.08 eV (20%) for a charged dopant in GaAs. In 5, a longer line changed it by 0.016 eV (1%) on average. In 29 random cases, two searches from different seeds, one twice as wide and neither with exchanges of atoms, gave main values within 0.05 eV in 25. For a vacancy and an interstitial in SiC they differed by 0.6 and 0.7 eV (19 and 66%). In 6 cases the energy at some charge differed by over 0.1 eV, so the other charges and the levels are less sure. On 67 bindings in 14 semiconductors, r²SCAN in VASP differed by 0.024 eV (2%) on average, and at most by 0.18 eV (43%), for Cu in InP. That leaves out five in which VASP ended in another spin state, and those in which it gave no value. In 58 tests of r²SCAN, PBEsol and RPBE on small cells, these settings gave forces within 0.5% of those at 600 eV with the default cores.", "doubts": ["Some of these results are doubtful; see the notes after them."], "charge": {"at_the_core": 1, "in_the_perfect_crystal": -1}, "binding_energy_eV": {"r²SCAN": 1.83, "HSE06": 1.72, "dielectric-dependent r²SCAN hybrid": 1.56}, "by_charge": {"+2": {"r²SCAN at the core": "changes the other dislocation's bonds, probably by passing carriers to it", "r²SCAN in the perfect crystal": "leaves holes in a band"}, "+1": {"r²SCAN at the core": "3 N at 1.83–1.94 Å, 3.0 μB", "r²SCAN in the perfect crystal": "4 N at 1.90–1.91 Å, 5.0 μB", "binding_eV": {"r²SCAN": 2.84, "HSE06": 3.43}}, "0": {"r²SCAN at the core": "3 N + 1 Ga at 1.88–2.29 Å, 2.0 μB", "r²SCAN in the perfect crystal": "4 N at 1.94–1.96 Å, 4.0 μB", "binding_eV": {"r²SCAN": 1.69, "HSE06": 1.72}}, "−1": {"r²SCAN at the core": "3 N at 1.76–1.91 Å, 3.0 μB", "r²SCAN in the perfect crystal": "4 N at 2.01–2.02 Å, 3.0 μB", "binding_eV": {"r²SCAN": 1.04}}, "−2": {"r²SCAN at the core": "leaves electrons in a band", "r²SCAN in the perfect crystal": "leaves electrons in a band"}}, "charge_levels": {"about": "Transitions between the charges that count, in eV above the perfect crystal's valence edge, so with no shallow, hydrogen-like ones. HSE06 has only the charges that r²SCAN makes stable in or near its gap, at the core or in the crystal. The core's are given only within the window in which the clean core stays neutral, as judged by the clean array's bands and by opening a bond to trap two carriers, with like trials of one.", "r²SCAN": {"crystal's_gap": 2.37, "in_the_perfect_crystal": {"+1/0": 0.14, "0/−1": 1.27}, "window": [1.14, 1.99], "at_the_core": {"+1/0": 1.29, "0/−1": 1.92}, "binding_eV_with_the_Fermi_level_at_the_window's_ends": [1.84, 1.04]}}, "by_place": {"about": "r²SCAN's binding at each unlike place that it relaxed, with the charge 0 there and in the perfect crystal.", "columns": ["x from the core's middle (Å)", "y", "the clean site's volume (% over the crystal's)", "nearest atoms", "binding (eV)"], "rows": [[-1.2, -0.2, 12.8, "3 N + 1 Ga at 1.88–2.29 Å, with 2 μB, for 4 in the crystal", 1.69], [1.4, -0.1, 13.2, "3 N + 1 Ga at 1.88–2.29 Å, with 2 μB, for 4 in the crystal", 1.69], [0.1, 3.7, 14.3, "4 N at 2.04–2.16 Å", 0.57], [0.1, -4.7, -6.9, "4 N at 1.88–1.92 Å", 0.05], [-13.5, 0.7, 0.1, "4 N at 1.94–1.96 Å", 0.01, "between the dislocations"]]}, "structures_in_r²SCAN": {"about": "Of the main states. Atoms are given in Å from the guest, with z along the line, and at the core y normal to {1-100}. The crystal's nearest neighbours are 1.95 Å apart. A Löwdin charge depends on its basis, and suits only a comparison of the two places.", "clean_core": {"period_ang": 5.18, "in_5.18_ang_of_line": {"rings_of_3_4_5_or_7_atoms": {"4": 1, "5": 2, "7": 2}, "atoms_without_their_four_usual_neighbours": {"Ga bonded to 1 Ga and 3 N": 2, "N bonded to 3 Ga and 1 N": 2}}, "shortest_and_longest_bonds_ang": {"Ga–N": [1.87, 2.1], "Ga–Ga": [2.23, 2.23], "N–N": [1.57, 1.57]}, "least_and_greatest_bond_angle_deg": [81, 135]}, "at_the_core": {"ang_from_the_core's_middle": 1.3, "side": "level with its middle", "clean_site's_Voronoi_volume_percent_over_the_crystal's": 12.8, "clean_site's_neighbours": {"Ga": 1, "N": 3}, "electron's_potential_energy_at_the_clean_site_over_the_far_atoms'_eV": 0.51, "nearest_atoms": "3 N at 1.83–1.94 Å", "ang_off_its_site": 0.33, "host_atoms_that_moved_over_0.3_bonds": 0, "Lowdin_charge_e": 1.17, "moment_added_to_the_cell_muB": 3.0, "guest's_Hirshfeld_moment_muB": 2.31, "charge_correction_eV": 0.06, "atoms": ["Co 0.00 0.00 0.00", "N -0.94 1.40 -0.72", "N -0.06 -1.68 -0.75", "N 0.57 0.09 1.85", "Ga 2.43 0.07 -0.06", "Ga -2.66 0.50 -0.06", "N 2.13 0.11 1.87", "Ga -0.85 1.37 2.52", "Ga -1.62 -2.53 -0.07", "Ga -0.04 -1.69 2.54", "Ga 1.36 -2.74 -0.06", "Ga -0.80 1.35 -2.65", "Ga -0.03 -1.67 -2.68", "N -2.54 0.50 1.89", "Ga -0.48 3.19 -0.05", "N 2.76 -1.65 -0.75", "N -2.96 -1.32 -0.71", "N 0.56 0.09 -3.31"]}, "in_the_perfect_crystal": {"nearest_atoms": "4 N at 2.01–2.02 Å", "ang_off_its_site": 0.01, "host_atoms_that_moved_over_0.3_bonds": 0, "Lowdin_charge_e": 1.22, "moment_added_to_the_cell_muB": 3.0, "guest's_Hirshfeld_moment_muB": 2.5, "charge_correction_eV": 0.05, "atoms": ["Co 0.00 0.00 0.00", "N 1.64 -0.95 -0.66", "N 0.00 1.90 -0.66", "N -1.65 -0.95 -0.66", "N 0.00 0.00 2.02", "Ga 1.59 -0.92 -2.57", "Ga 0.00 1.84 -2.57", "Ga -1.59 -0.92 -2.57", "Ga 1.58 -0.91 2.59", "Ga -1.58 -0.91 2.59", "Ga 0.00 1.82 2.59", "Ga 3.17 -0.01 0.00", "Ga 1.59 -2.74 0.00", "Ga 1.58 2.75 0.00", "Ga -3.17 -0.01 0.00", "Ga -1.59 -2.74 0.00", "Ga -1.58 2.75 0.00", "N 0.00 0.00 -3.23"]}}, "notes_on_the_results": {"doubts": ["Our DFT code warned of changed_orbitals in r²SCAN."]}, "run_times": ["r²SCAN relaxation of the host alone in the dipole's cell, with a search for lower electronic states, in our DFT code (680 atoms): 716 s on 32 vCPUs (AMD EPYC).", "a search of a defect's sites and shapes, with the learned potential PET-OMat, 2 runs (672 to 680 atoms): 147 to 168 s each on 16 vCPUs (AMD EPYC, Intel Xeon).", "r²SCAN relaxation of the defect in the dipole's cell, with a search for lower electronic states, in our DFT code, 17 runs (680 atoms): 69 to 175 s each on one H100.", "relaxations with a learned potential, and not DFT, 10 runs (672 to 680 atoms): 4 to 11 s each on one shared H100.", "HSE06 single point of the defect in the dipole's cell, with a search for lower electronic states, in our DFT code, 3 runs (680 atoms): 196 to 314 s each on one H100.", "HSE06 single point of the host alone in the dipole's cell, with a search for lower electronic states, in our DFT code (680 atoms): 82 s on one H200.", "r²SCAN relaxation of carriers that the clean core traps, in the dipole's cell, with a search for lower electronic states, in our DFT code, 8 runs (680 atoms): 849 to 7,930 s each on 32 vCPUs (AMD EPYC, Intel Xeon).", "HSE06 single point of carriers that the clean core traps, in the dipole's cell, with a search for lower electronic states, in our DFT code (680 atoms): 81 s on one H200.", "HSE06 single point of carriers that the clean core traps, in the dipole's cell, with a search for lower electronic states, in our DFT code, which lacked memory, which ended unfinished, 2 runs: 1,115 to 1,373 s each on 60 vCPUs (Intel Xeon).", "HSE06 single point of carriers that the clean core traps, in the dipole's cell, with a search for lower electronic states, in our DFT code (680 atoms): 106 s on one H100.", "HSE06 single point of carriers that the clean core traps, in the dipole's cell, with a search for lower electronic states, in our DFT code (680 atoms): 3,462 s on 32 vCPUs (Intel Xeon).", "dielectric-dependent r²SCAN hybrid single point of the defect in the dipole's cell, with a search for lower electronic states, in our DFT code (680 atoms): 444 s on one H100.", "dielectric-dependent r²SCAN hybrid single point of the host alone in the dipole's cell, with a search for lower electronic states, in our DFT code (680 atoms): 101 s on one H200.", "r²SCAN relaxation of the host alone in the perfect supercell, with a search for lower electronic states, in our DFT code (672 atoms): 531 s on 32 vCPUs (AMD EPYC).", "r²SCAN relaxation of the defect in the perfect supercell, with a search for lower electronic states, in our DFT code, 5 runs (672 atoms): 71 to 440 s each on one H100.", "HSE06 single point of the defect in the perfect supercell, with a search for lower electronic states, in our DFT code, 3 runs (672 atoms): 191 to 1,249 s each on one H100.", "HSE06 single point of the host alone in the perfect supercell, with a search for lower electronic states, in our DFT code (672 atoms): 81 s on one H100.", "dielectric-dependent r²SCAN hybrid single point of the defect in the perfect supercell, with a search for lower electronic states, in our DFT code (672 atoms): 265 s on one H100.", "dielectric-dependent r²SCAN hybrid single point of the host alone in the perfect supercell, with a search for lower electronic states, in our DFT code (672 atoms): 99 s on one H200."]}